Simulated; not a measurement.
{"formula": "Ga27As26N", "space_group": "P1", "property": "surface energy and band edges", "of": {"face": "(0 1 2)", "terminations": ["Ga, with GaAs at 0.22 Å and GaAs at 0.36 Å beneath it as cut", "As, with GaAs at 0.28 Å, GaAs at 0.55 Å, As at 0.80 Å, Ga at 0.91 Å and As at 0.99 Å beneath it as cut"]}, "method": {"name": "r²SCAN on a slab", "program": "dft"}, "notes": ["The cut breaks 11.1 Ga–As (2.43 to 2.50 Å) bonds per nm², for the two new faces together.", "The slab's two sides differ, so its energy and stress are their means, and any pair of numbers is in the order of the terminations.", "The slab is bare and stoichiometric. A learned potential (PET-OMat) chose its cut."], "caution": "Some of these results are doubtful; see the notes after them.", "structure": {"cell": {"a": 6.882, "b": 13.181, "c": 14.335, "alpha": 67.9, "beta": 85.42, "gamma": 85.01}, "sites": [["Ga", "1a", 0, 0, 0], ["Ga", "1a", 0.0177, 0.1609, 0.4059], ["Ga", "1a", 0.0405, 0.0774, 0.6989], ["Ga", "1a", 0.1148, 0.2237, 0.1156], ["Ga", "1a", 0.1475, 0.2975, 0.8168], ["Ga", "1a", 0.1812, 0.3713, 0.5194], ["Ga", "1a", 0.2198, 0.4449, 0.2231], ["Ga", "1a", 0.2599, 0.5225, 0.9256], ["Ga", "1a", 0.2938, 0.5942, 0.6295], ["Ga", "1a", 0.3386, 0.6636, 0.334], ["Ga", "1a", 0.3704, 0.7435, 0.0373], ["Ga", "1a", 0.4067, 0.8224, 0.7366], ["Ga", "1a", 0.4372, 0.8952, 0.4421], ["Ga", "1a", 0.482, 0.9686, 0.1477], ["Ga", "1a", 0.5194, 0.041, 0.8449], ["Ga", "1a", 0.573, 0.1292, 0.5289], ["Ga", "1a", 0.605, 0.1901, 0.2831], ["Ga", "1a", 0.6293, 0.2587, 0.9705], ["Ga", "1a", 0.6667, 0.3339, 0.6692], ["Ga", "1a", 0.7044, 0.3786, 0.3759], ["Ga", "1a", 0.7416, 0.4822, 0.0754], ["Ga", "1a", 0.7755, 0.5571, 0.7779], ["Ga", "1a", 0.8087, 0.6281, 0.4793], ["Ga", "1a", 0.8485, 0.6998, 0.1887], ["Ga", "1a", 0.8888, 0.7797, 0.8882], ["Ga", "1a", 0.9213, 0.8525, 0.5898], ["Ga", "1a", 0.9612, 0.9253, 0.2972], ["As", "1a", 0.0252, 0.804, 0.0298], ["As", "1a", 0.0615, 0.8817, 0.7291], ["As", "1a", 0.0897, 0.9627, 0.4333], ["As", "1a", 0.1371, 0.0294, 0.1391], ["As", "1a", 0.1745, 0.1032, 0.8408], ["As", "1a", 0.2103, 0.1797, 0.5378], ["As", "1a", 0.2466, 0.2488, 0.259], ["As", "1a", 0.2868, 0.3262, 0.9562], ["As", "1a", 0.3226, 0.3991, 0.6586], ["As", "1a", 0.368, 0.4664, 0.363], ["As", "1a", 0.3983, 0.5482, 0.066], ["As", "1a", 0.4342, 0.6257, 0.7666], ["As", "1a", 0.4671, 0.6983, 0.4716], ["As", "1a", 0.5096, 0.7718, 0.1768], ["As", "1a", 0.5456, 0.8452, 0.8783], ["As", "1a", 0.5833, 0.927, 0.577], ["As", "1a", 0.6216, 0.9983, 0.2883], ["As", "1a", 0.6572, 0.0671, 0.9875], ["As", "1a", 0.6947, 0.1435, 0.6832], ["As", "1a", 0.7669, 0.2855, 0.1136], ["As", "1a", 0.8032, 0.3612, 0.8104], ["As", "1a", 0.836, 0.4308, 0.5079], ["As", "1a", 0.8742, 0.5021, 0.2193], ["As", "1a", 0.9155, 0.5848, 0.917], ["As", "1a", 0.9494, 0.6567, 0.6188], ["As", "1a", 0.9932, 0.7295, 0.3248], ["N", "1a", 0.7264, 0.2146, 0.3984]], "relaxed_in": "r²SCAN", "starting_structure": "a calculated one from the Open Quantum Materials Database", "slab": {"atoms": 162, "thickness_A": 21.1, "surface_cell": {"a": 6.88, "b": 24.82, "gamma": 87.3}}}, "values": {"mean_surface_energy_J_per_m2": null, "ionisation_energy_eV": null, "electron_affinity_eV": null}, "ground_state": {"method": "r²SCAN", "program": "dft", "energy_above_hull_meV_per_atom": 28, "magnetic_order": "none"}, "notes_on_the_results": {"notes": ["As cut, the slab has an electric field inside, from a polar cut or from charge that passes between its sides, and it wasn't relaxed. Another termination of this face needn't have one. Such a field tilts a slab's levels, and makes its energy depend on its thickness. So its figures are unreliable, and none is given as a value.", "The remaining notes are on the crystal's structure and ground state.", "At its size, the gap in r²SCAN is typically 20 to 40% too narrow, by our tests, and can be under half the real one."], "on_the_method": {"known_error": "None applies, since it gives no value."}}, "run_times": {"this_property": ["The learned potential PET-OMat, first guess at the structure, which DFT may not use (54 atoms): 14 s on 4 vCPUs (AMD EPYC).", "The learned potential PET-OMat, screening and relaxations of candidate slabs, 5 runs (at most 128 atoms): from 1.7 min (1 face) to 13 min (12 faces) on 16 vCPUs, summing to 24 min.", "r²SCAN single point, 26 runs: from 44 s (54 atoms, 30 k-points) to 9.1 min (162 atoms, 20 k-points, cell with vacuum) on 16 vCPUs, summing to 1.7 h.", "r²SCAN single point, 2 runs (54 atoms, 36 k-points): 8.3 to 8.8 min each on 4 vCPUs (Intel Xeon).", "r²SCAN single point, 5 runs: from 5.7 min (216 atoms, 9 k-points, cell with vacuum) to 20 min (216 atoms, 20 k-points, cell with vacuum) on 32 vCPUs, summing to 68 min.", "r²SCAN relaxation in a fixed cell (108 atoms, 4 k-points, cell with vacuum, 4 steps): 7 s on one H100 GPU.", "r²SCAN relaxation in a fixed cell, 3 runs (4 k-points, cell with vacuum, 5 steps): from 1.7 min (108 atoms) to 2.9 min (162 atoms) on 16 vCPUs (AMD EPYC), summing to 7.1 min.", "r²SCAN single point with band energies, 4 runs: from 20 s (54 atoms, 12 k-points, bands at 1 k-point) to 8.4 min (162 atoms, 6 k-points, bands at 14 k-points, cell with vacuum) on 16 vCPUs (AMD EPYC), summing to 18 min.", "HSE06 single point (54 atoms, 4 k-points): 1.7 min on 32 vCPUs (AMD EPYC).", "Together these used 78 vCPU-hours and 7 s of an H100.", "These runs were for 10 cuts of its faces together."]}}